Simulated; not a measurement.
{"series": "CH2C(O)CHC*, on the clean faces of conductors", "what_changes": "the face", "about": "These values are gathered from the members' own records, and the series may have further members that aren't given here. A pair of members is compared in the methods that have both. The methods disagree on it if two put it in opposite orders, each by more than any stated margin, and it's otherwise too close to tell if one is within that margin. Signs are counted likewise. A percentage is null where the mean size is within the margin. Agreement between methods doesn't show that they're right.", "quantities": [{"quantity": "the energy of 4 CH4(g) + H2O(g) → CH2C(O)CHC* + 7.5 H2(g), in eV", "methods_and_checks": ["Plane-wave PAW DFT. rev-vdW-DF2 made the structures and vibrations, from starts that learned potentials proposed, and r²SCAN+rVV10, optB88-vdW and RPBE are single points on those structures. optB88-vdW is close kin to rev-vdW-DF2, so their agreement shows little, and RPBE has no dispersion, so it binds large fragments too weakly. A star marks what is adsorbed. Each fragment is alone in its cell on a clean face, where a film that grows is crowded and rough. Energies are electronic, with no zero-point energy unless they say so. Against 9 binding energies of H, O and small molecules on Ru, Rh and Ir, derived from measurements, the mean absolute error was 0.33 eV (29% of the mean size) in rev-vdW-DF2, 0.49 (43%) in r²SCAN+rVV10, 0.33 (29%) in optB88-vdW and 0.29 (25%) in RPBE. In rev-vdW-DF2, all of them were too strong. RPBE's error is mostly that of NH₃ and two alkanes, which it binds too weakly or not at all. In rev-vdW-DF2, 7 differences between them of over 0.2 eV (0.61 on average) were 25% off, and 100% had the right sign. So rev-vdW-DF2 missed our pass mark (0.2 eV and 25%, with differences under 50% off and 85% right in sign). Trends between faces are barely tested. No measured case had a halogen, a precursor or a large ligand, or was on Mo or a compound."], "members": [{"member": "Mo(110)", "rev-vdW-DF2": 2.43, "r²SCAN+rVV10": 2.77, "optB88-vdW": 2.46, "RPBE": 4.29}, {"member": "Ni₂Al₃(10-11)", "rev-vdW-DF2": 2.59, "r²SCAN+rVV10": 2.99, "optB88-vdW": 2.42, "RPBE": 4.11}], "agreement": {"margin": 0.05, "all methods but RPBE": {"on_each_member's_sign": {"agree": 2, "disagree": 0}, "on_each_pair's_order": {"agree": 0, "disagree": 0, "too_close_to_tell": 1}}, "all methods": {"on_each_member's_sign": {"agree": 2, "disagree": 0}, "on_each_pair's_order": {"agree": 0, "disagree": 1}}, "r²SCAN+rVV10 against rev-vdW-DF2": {"on_each_member's_sign": {"agree": 2, "disagree": 0}, "on_each_pair's_order": {"agree": 1, "disagree": 0}, "mean_difference": 0.37, "mean_absolute_difference_as_percent_of_the_mean_size": 14.7, "mean_absolute_difference_in_changes_between_members_as_percent_of_their_mean_size": 37.5}, "optB88-vdW against rev-vdW-DF2": {"on_each_member's_sign": {"agree": 2, "disagree": 0}, "on_each_pair's_order": {"agree": 0, "disagree": 0, "too_close_to_tell": 1}, "mean_difference": -0.07, "mean_absolute_difference_as_percent_of_the_mean_size": 4.0, "mean_absolute_difference_in_changes_between_members_as_percent_of_their_mean_size": 125.0}, "RPBE against rev-vdW-DF2": {"on_each_member's_sign": {"agree": 2, "disagree": 0}, "on_each_pair's_order": {"agree": 0, "disagree": 1}, "mean_difference": 1.69, "mean_absolute_difference_as_percent_of_the_mean_size": 67.3, "mean_absolute_difference_in_changes_between_members_as_percent_of_their_mean_size": 212.5}}}]}